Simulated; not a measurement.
{"formula": "Ti3V4Mo2", "space_group": "C2/m", "property": "magnetic ground state among collinear orders", "method": {"name": "r²SCAN", "program": "dft", "known_error": "On metals of V to Ni other than oxides and halides in our tests, it told rightly whether a magnet has a net moment or is an antiferromagnet in 82 of 96, made strong magnets' net moments 14% too large on average, and gave moments to 13 of 22 that have no magnetic order. Its competing phases and elements may have used any of our builds. Put on one zero, their energies agreed within 0.13 meV per atom in nine of ten, but about one magnetic run in fifty ended in another state."}, "notes": ["The moments are spins alone, and a site's is that within a sphere whose radius is about 0.4 of its atom's shortest bond.", "A label such as Ti2 counts that element's sites, in the structure's order.", "Plain r²SCAN's moments in the antiferromagnetic metals that we tested were about right where the measured ones are large, but 1 to 2 μB too high where those are about 2 μB or less. Plain r²SCAN also gives moments, small or large, to many metals that have no magnetic order."], "caution": "Some of these results are doubtful; see the notes after them.", "structure": {"cell": {"a": 9.824, "b": 3.115, "c": 9.416, "beta": 109}, "sites": [["Ti", "2a", 0, 0, 0], ["Ti", "4i", 0.3389, 0, 0.4384], ["V", "4i", 0.0069, 0, 0.3189], ["V", "4i", 0.3223, 0, 0.1147], ["Mo", "4i", 0.3306, 0, 0.7803]], "relaxed_in": "r²SCAN", "starting_structure": "a calculated one from the Alexandria database"}, "values": {"magnetic_order": "antiferromagnetic", "kind_of_order_is_decided_in_this_method": true, "net_moment_μB_per_formula_unit": 0.0, "site_moments_μB": {"Ti2": [0.21, -0.21], "V1": [1.26, -1.26], "V2": [0.54, -0.54]}, "list_of_orders": [{"order": "the ground state's order (spins opposed in half of the V1–V2 pairs at 2.64 Å and all of the V1–V1 pairs at 3.55 Å)", "energy_meV_per_magnetic_atom": -11.9}, {"order": "spins opposed in all of the V1–V1 pairs at 3.55 Å (0.6 μB on only half of the V)", "energy_meV_per_magnetic_atom": -2.3}, {"order": "parallel spins (0.3 μB on V)", "energy_meV_per_magnetic_atom": -0.7}, {"order": "no moments", "energy_meV_per_magnetic_atom": 0}]}, "ground_state": {"method": "r²SCAN", "program": "dft", "energy_above_hull_meV_per_atom": 32}, "notes_on_the_results": {"notes": ["By their coarse meshes of k-points, the list's energies can be several meV off.", "Spins are opposed in half of the V2–V2 pairs at 2.67 Å and in half of the V1–V2 pairs at 2.67 Å.", "This is the lowest state found from 14 collinear starts. The list's distances and energies, per V, are from rougher runs with fewer k-points, on the structure relaxed from parallel spins. With the two compared states relaxed and with the full k-points, this state lies 21 meV per V below the state without moments.", "In its magnetic order, a distortion strains the crystal by up to 0.3%, which is averaged out in the structure that is given."]}}